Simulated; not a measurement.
{"formula": "Y2MnS4", "space_group": "Cmc2_1", "property": "surface energy and band edges", "of": {"face": "(0 1 0)", "termination": "S, with S at 0.38 Å and Y at 1.26 Å beneath it as cut"}, "method": {"name": "r²SCAN on a slab, with HSE06 for the band edges that are marked so", "program": "dft", "known_error": "Magnets with a gap are untested, and on ten faces of other crystals ionisation energies were on average 0.8 eV too low in r²SCAN and 0.4 eV off in HSE06, and up to 1.7 and 1.1 too low."}, "notes": ["The slab was started in the crystal's magnetic order, and no other was tried at the face.", "The band edges are the crystal's own, and leave out the face's states in the gap.", "The moments are sizes, for each element's outermost atoms, however deep those lie. Each is within a sphere whose radius is about 0.4 of its atom's shortest bond, so a change in that bond at the face changes the value by that alone.", "The cut breaks 8.2 Mn–S (2.61 Å) and 8.2 Y–S (2.76 Å) bonds per nm², for the two new faces together.", "The slab's atoms weren't shaken in DFT, so any distortion that orders the orbitals at the face may have been missed. In our tests with a U on six faces whose ions have a choice of orbitals, shaking lowered two surface energies, by 12 and 23%.", "The slab is bare and stoichiometric. A learned potential (PET-OMat) chose its cut and starting positions, from which r²SCAN relaxed it, with its middle held. A reconstruction may have been missed.", "The remaining notes are on the crystal's structure and ground state.", "r²SCAN can choose the wrong magnetic order, or give one to a crystal that really has none."], "caution": "Some of these results are doubtful; see the notes after them.", "values": {"surface_energy_J_per_m2": 1.04, "ionisation_energy_eV": 5.96, "electron_affinity_eV": 4.69, "ionisation_energy_hse06_eV": 6.58, "electron_affinity_hse06_eV": 4.51, "gap_at_face_eV": 0.97, "filled_surface_states_above_valence_top_eV": 0.29, "tensile_surface_stress_averaged_over_directions_N_per_m": 0.9, "outer_atoms_move_out_from_slab_middle_A": {"S": -0.14}, "moment_within_spheres_of_topmost_atoms_μB": {"Mn": 4.1}, "their_moment_within_spheres_in_the_crystal_μB": {"Mn": 4.34}}, "structure": {"cell": {"a": 3.788, "b": 12.413, "c": 12.843}, "sites": [["Y", "4a", 0, 0.1182, 0], ["Y", "4a", 0, 0.3612, 0.2033], ["Mn", "4a", 0, 0.3745, 0.8393], ["S", "4a", 0, 0.0125, 0.7906], ["S", "4a", 0, 0.2599, 0.3901], ["S", "4a", 0, 0.2909, 0.6505], ["S", "4a", 0, 0.462, 0.0171]], "relaxed_in": "r²SCAN", "starting_structure": "a calculated one from the Materials Project", "slab": {"atoms": 84, "thickness_A": 18.6, "surface_cell": {"a": 7.58, "b": 13.39, "gamma": 73.6}}}, "ground_state": {"method": "r²SCAN", "program": "dft", "energy_above_hull_meV_per_atom": 37, "magnetic_order": "antiferromagnetic"}, "notes_on_the_results": {"notes": ["Another cut of this face, which the learned potential puts about as low or lower, wasn't calculated to the end or failed a check.", "The remaining notes are on the crystal's structure and ground state.", "Another structure of this formula, one built by analogy with a form of Lu₂MnS₄, in space group Fd-3m, lies 16 meV per atom below the crystal.", "Without a U, the gap in r²SCAN of a compound with moments on an open d shell can be several times too narrow."]}, "run_times": {"this_property": ["The learned potential PET-OMat, first guess at the structure, which DFT may not use (28 atoms): 10 s on 4 vCPUs (Intel Xeon).", "The learned potential PET-OMat, screening and relaxations of candidate slabs, 6 runs: from 17 s (at most 96 atoms) to 3.6 min (at most 96 atoms, 10 faces) on 16 vCPUs (AMD EPYC), summing to 13 min.", "r²SCAN relaxation in a fixed cell, 7 runs (spin-polarised, cell with vacuum): from 49 s (56 atoms, 6 k-points, 6 steps) to 7.8 min (252 atoms, 1 k-point, 6 steps) on 16 vCPUs, summing to 29 min.", "r²SCAN single point, 16 runs (spin-polarised): from 13 s (28 atoms, 27 k-points) to 7.2 min (168 atoms, 4 k-points, cell with vacuum) on 16 vCPUs, summing to 26 min.", "r²SCAN single point (252 atoms, 4 k-points, spin-polarised, cell with vacuum): 9.8 min on 32 vCPUs (Intel Xeon).", "r²SCAN single point with band energies, 3 runs (spin-polarised): from 8 s (28 atoms, 15 k-points, bands at 1 k-point) to 8.9 min (168 atoms, 3 k-points, bands at 11 k-points, cell with vacuum) on 16 vCPUs, summing to 16 min.", "r²SCAN single point with band energies (252 atoms, 4 k-points, bands at 14 k-points, spin-polarised, cell with vacuum): 20 min on 32 vCPUs (AMD EPYC).", "HSE06 single point with band energies (28 atoms, 15 k-points, bands at 3 k-points, spin-polarised): 85 s on 32 vCPUs (Intel Xeon).", "HSE06 single point, 3 runs (spin-polarised, cell with vacuum): from 3.8 min (56 atoms, 2 k-points) to 9.0 min (168 atoms, 1 k-point) on 16 vCPUs, summing to 20 min.", "Together these used 44 vCPU-hours.", "These runs were for 5 cuts of its faces together."]}}